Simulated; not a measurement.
{"formula": "WSe2", "space_group": "P6_3/mmc", "property": "an insulator's optical gap, which is its quasiparticle gap less the exciton's binding", "method": {"name": "G₀W₀ with the Wannier–Mott model, starting from the crystal as relaxed in r²SCAN+rVV10", "program": "dft", "as_run": ["Optical gap by G₀W₀, with the Wannier–Mott model in place of the Bethe–Salpeter equation, in the DFT code, from r²SCAN's states on its structure from r²SCAN+rVV10. Spin–orbit coupling, phonons and the ions' screening are left out."], "by_quantity": ["optical gap: G₀W₀ and the Wannier–Mott model, for the lowest exciton, which may be dark or indirect; estimated for the indirect exciton, with the direct one at 1.89 eV, and with the binding by the Wannier–Mott model"], "in_general": "The lowest singlet exciton's binding energy is taken off G₀W₀'s gap from r²SCAN, which copper can make 1 eV too low. Spin–orbit coupling, phonons and the ions' screening are left out. The result missed 45 measured optical gaps above 3 eV by 0.4 eV on average, against HSE06's 0.8. It was 0.3 eV too high in d⁰ and f⁰ oxides under 5 eV, probably partly because our basis is incomplete, and averaged 0.3 too low above 5 eV. The DFT code calculates the quasiparticle levels and solves the equation. Our own scripts extrapolate both in k-points and basis, subtract the binding from the gap, and use the Wannier–Mott formula for an exciton that is too wide.", "caveats": ["No parameter was fitted to measurement, but r²SCAN is G₀W₀'s usual start here because it came nearest to measured gaps in tests, which may have included this crystal."]}, "notes": ["Optical gap by G₀W₀, with the Wannier–Mott model in place of the Bethe–Salpeter equation, in the DFT code, from r²SCAN's states on its structure from r²SCAN+rVV10. Spin–orbit coupling, phonons and the ions' screening are left out."], "structure": {"cell": {"a": 3.3, "c": 13.149}, "sites": [["W", "2c", "1/3", "2/3", 0.25], ["Se", "4f", "1/3", "2/3", 0.6233]], "relaxed_in": "r²SCAN+rVV10", "starting_structure": "a measured one from the Crystallography Open Database"}, "values": {"optical_gap_by_G₀W₀_and_the_Wannier–Mott_model_in_eV": "1.43 (estimated for the indirect exciton, with the direct one at 1.89 eV, and with the binding by the Wannier–Mott model)", "energy_of_the_lowest_direct_exciton_by_G₀W₀_and_the_Wannier–Mott_model_in_eV": 1.89, "excess_of_the_least_direct_gap_over_the_band_gap_by_G₀W₀_before_the_exciton_in_eV": 0.46, "binding_energy_of_the_exciton_that_the_optical_gap_counts_in_eV": "0.04 (by the Wannier–Mott model)", "band_gap_by_G₀W₀_before_the_exciton_in_eV": 1.47, "is_found_to_have_a_dark_or_weak_lowest_exciton_with_no_bright_line_within_0.4_eV_(counted_as_no_if_its_brightness_isn't_calculated)": false}, "notes_on_the_results": {"notes": ["Band gap by G₀W₀: 1.47 eV, indirect, from Γ to a point near k = (0.18, 0.18, 0). The least direct gap is 1.93 eV, at K. Here k is in the reciprocal axes of the conventional cell.", "The bands' curvature at r²SCAN's least direct gap suggests an exciton with a radius of 18 Å, too wide for the equation's k-meshes, so the equation wasn't tried. The Wannier–Mott model stands in, with r²SCAN's masses and an electronic permittivity of 11.73 by perturbation theory. It gives a binding energy of 0.04 eV. The exciton's brightness isn't calculated.", "Optical gap: 1.43 eV, with a numerical error of about 0.07 eV. That is an estimate of the indirect exciton's energy. Only the direct exciton is calculated, which lies at 1.89 eV, and the indirect one is taken to be bound as strongly. Light makes an indirect exciton only with a phonon, so absorption begins weakly.", "Spin–orbit coupling narrows r²SCAN's gap by 0.08 eV, which isn't included."], "on_the_method": {"caveats": ["The bands' curvature at r²SCAN's least direct gap suggests an exciton with a radius of 18 Å, too wide for the equation's k-meshes, so the equation wasn't tried. The Wannier–Mott model stands in, with r²SCAN's masses and an electronic permittivity of 11.73 by perturbation theory. It gives a binding energy of 0.04 eV.", "Optical gap: 1.43 eV, with a numerical error of about 0.07 eV. That is an estimate of the indirect exciton's energy."], "uncertainty_of_the_calculation": {"optical gap": "0.07 eV"}}}, "run_times": {"this_calculation": ["G₀W₀@r²SCAN quasiparticle energies with their ground state, 5 runs (6 atoms): from 5 s (9 k-points, 328 bands, 100 eV screening cutoff) to 26 s (9 k-points, 1,240 bands, 260 eV screening cutoff) on 4 vCPUs (AMD EPYC), summing to 73 s.", "G₀W₀@r²SCAN quasiparticle energies with their ground state (6 atoms, 243 k-points, 328 bands, 100 eV screening cutoff): 14 s on 16 vCPUs (AMD EPYC).", "r²SCAN+rVV10 single point with band energies (6 atoms, 98 k-points, bands at 37 k-points): 14 s on 4 vCPUs (Intel Xeon).", "r²SCAN single point, 2 runs (6 atoms): 4 s (363 k-points) and 6 s (98 k-points) on 4 vCPUs.", "r²SCAN single point with band energies, 5 runs (6 atoms): from 4 s (98 k-points, bands at 27 k-points) to 9 s (98 k-points, bands at 70 k-points) on 4 vCPUs, summing to 29 s.", "r²SCAN DFPT permittivity and Born charges with their ground state (6 atoms, 300 k-points, 400-point k-mesh for the field's response in a reduced basis, 784-point k-mesh for the sum of the electric susceptibility): 73 s on 16 vCPUs (AMD EPYC).", "r²SCAN+SOC single point with band energies (6 atoms, 98 k-points, with a search for the band edges over many further k-points): 5 s on 16 vCPUs (AMD EPYC).", "Together these used 33 vCPU-minutes."]}}